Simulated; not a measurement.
{"formula": "Sr2TbPaP4", "space_group": "P2/m", "property": "band gap", "method": {"name": "HSE06, without phonons or spin–orbit coupling, but for the values that name the coupling", "program": "our DFT code", "known_error": "We have no test on a narrow gap among heavy atoms with 4f electrons in the core, and in our tests on 56 compounds of Tl, Pb or Bi, HSE06 without spin–orbit coupling missed the measured gap by 0.5 eV on average, and was usually too wide."}, "notes": ["Real 4f levels can lie within the gap, and absorb light below it.", "Coordinates of k are in the reciprocal axes of the conventional cell.", "The remaining notes are on the crystal's structure and ground state.", "Few compounds of Pa have been made, so a missing competing phase is likelier than usual.", "Tb is calculated as trivalent, with its 4f electrons held in the core, so their moment and levels are left out. Its PAW file is pslibrary's, regenerated with an added f projector that was set by agreement with VASP.", "The ground state's values with spin–orbit coupling are our DFT code's without it, plus the changes that VASP finds in r²SCAN, since our DFT code can't add it with our PAW files that hold 4f electrons in the core."], "caution": "The crystal's structure or ground state is in some doubt; see the notes after the results.", "values": {"band_gap_eV": 0.71, "gap_type": "indirect", "valence_top_at": "zone-boundary point k = (0.5, 0, −0.5)", "conduction_bottom_at": "Γ", "least_direct_gap_eV": 0.77, "least_direct_gap_at": "Γ", "band_gap_with_spin_orbit_eV": 0.7, "least_direct_gap_with_spin_orbit_eV": 0.73}, "structure": {"cell": {"a": 7.126, "b": 4.158, "c": 7.327, "beta": 108.9}, "sites": [["Sr", "1a", 0, 0, 0], ["Sr", "1e", 0.5, 0.5, 0], ["Tb", "1f", 0, 0.5, 0.5], ["Pa", "1g", 0.5, 0, 0.5], ["P", "2m", 0.2506, 0, 0.7184], ["P", "2n", 0.269, 0.5, 0.2838]], "relaxed_in": "r²SCAN+rVV10", "starting_structure": "a calculated one from the Alexandria database"}, "ground_state": {"method": "r²SCAN+rVV10", "program": "our DFT code", "energy_above_hull_meV_per_atom": 10, "band_gap_eV": 0.49, "band_gap_with_spin_orbit_eV": 0.48, "magnetic_order_without_4f_moments": "none"}, "notes_on_the_results": {"notes": ["The gap with spin–orbit coupling is HSE06's, less the 0.01 eV that the coupling takes from the gap in VASP's r²SCAN on this structure. That is only an estimate, and may be too wide, since VASP's band edges weren't searched for. The least direct gap with it is estimated in the same way. The coupling can't be added in our DFT code, since our PAW files with 4f electrons in the core are only scalar-relativistic.", "The coupling changes the ground state's gap by at most a third, and on average narrows its direct gaps by under a third of the least one, so the bands are taken not to be inverted by it.", "The remaining notes are on the crystal's structure and ground state.", "The ground state's band edges weren't searched for again with spin–orbit coupling, so its gap with that may be too wide."]}, "run_times": {"this_property": ["Our DFT code, HSE06 single point with band energies (8 atoms, 80 k-points, bands at 4 k-points): 2.6 min on 16 vCPUs (Intel Xeon)."]}}